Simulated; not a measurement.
{"formula": "Cu2HgSiSe4", "space_group": "Pmn2_1", "property": "spin–orbit splittings at the band edges", "method": {"name": "r²SCAN with spin–orbit coupling", "program": "dft", "known_error": "In our tests on 11 semiconductors with no atom heavier than tellurium, r²SCAN's split-off energies were typically 5% under the measured ones (in Carrier and Wei, arXiv:cond-mat/0403409), while its gaps are usually too narrow, and its spin splittings have had only one test against measurement (Sakano et al., arXiv:1205.3005)."}, "notes": ["The bands, and so the gap, were made self-consistent with spin–orbit coupling, with no atom moved.", "The remaining notes are on the crystal's structure and ground state.", "r²SCAN puts Cu's and Ag's filled d levels too high, so such a compound's gap is typically 0.6 to 1.1 eV too narrow, and can close."], "caution": "Some of these results are doubtful; see the notes after them.", "structure": {"cell": {"a": 8.035, "b": 6.81, "c": 6.589}, "sites": [["Cu", "4b", 0.2517, 0.1738, 0], ["Hg", "2a", 0, 0.6493, 0.002], ["Si", "2a", 0, 0.3214, 0.4939], ["Se", "2a", 0, 0.2886, 0.8426], ["Se", "2a", 0, 0.6492, 0.4066], ["Se", "4b", 0.2268, 0.1574, 0.3642]], "relaxed_in": "r²SCAN", "starting_structure": "a calculated one from the Materials Project"}, "values": {"r²SCAN_gap_without_the_coupling_eV": 0.3, "r²SCAN_gap_with_the_coupling_eV": 0.28, "valence_top_at": "Γ", "conduction_bottom_at": "Γ", "valence_spin_splitting_meV": 0, "valence_spin_splitting_coefficient_α_eV_Å": 0.16, "conduction_spin_splitting_meV": 0, "conduction_spin_splitting_coefficient_α_eV_Å": 0.17}, "ground_state": {"method": "r²SCAN", "program": "dft", "energy_above_hull_meV_per_atom": 0, "magnetic_order": "none"}, "notes_on_the_results": {"notes": ["r²SCAN's gap with the coupling, 0.28 eV, is well under HSE06's with spin–orbit coupling, 0.99, which can make the spin splittings many times too large.", "Without the coupling, the valence edge at Γ has three levels within 134 meV. With it, the second pair of levels there lies 78 meV lower than the first, and the third 185 meV lower. The closest fit to one threefold level has a split-off energy of 113 meV. That doesn't count as a value, since without the coupling another level lies only 102 meV beyond them, and may be among those pairs.", "Without the coupling, the conduction edge isn't a threefold level that lies clear of the other bands, so it gets no split-off energy.", "Spins at the valence edge: the band's two branches lie within 1 meV of each other. Near Γ they part by 2αk, with a linear coefficient α of 0.16 eV Å along [1 0 0] and next to nothing across it. The spins keep mostly to one axis, along [0 1 0]. Their component along it makes up 98% of their squared length, with each direction of k weighted by its splitting squared. Rashba's pattern makes up 66% of the spins' squared length, with the same weights.", "Spins at the conduction edge: the band's two branches lie within 1 meV of each other. Near Γ they part by 2αk, with a linear coefficient α of 0.17 eV Å along [1 0 0], 0.05 along [0 1 0], and next to nothing at right angles to both. The spins keep mostly to one axis, along [0 1 0]. Their component along it makes up 91% of their squared length, with each direction of k weighted by its splitting squared. Rashba's pattern makes up 22% of the spins' squared length, with the same weights."]}, "run_times": {"this_property": ["r²SCAN+SOC single point with band energies (16 atoms, 48 k-points, with a search for the band edges over many further k-points): 2.2 min on 16 vCPUs (AMD EPYC)."]}}